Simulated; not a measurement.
{"formula": "KAgFe2I8", "space_group": "P-3", "property": "relaxed structure and formation energy", "method": {"name": "r²SCAN+U+rVV10 (U = 2.5 eV on Fe)", "program": "dft", "known_error": "On oxides and halides with a U in our tests, it missed measured formation enthalpies by 0.03 eV per atom and volumes by 2% on average. Its competing phases and elements may have used any of our builds. Put on one zero, their energies agreed within 0.13 meV per atom in nine of ten, but about one magnetic run in fifty ended in another state."}, "notes": ["A learned potential took the relaxation's first steps, and DFT finished it. No distortion of lower symmetry was looked for, except any that an order of spins or orbitals brings, so the crystal may be unstable against one.", "The values with spin–orbit coupling rest on a further run, with no atom moved and the spins started along c. All the others leave it out.", "The hull is built from a list of measured and predicted phases of these elements, in the same method. Most of those were relaxed by a learned potential and then loosely by DFT, which in a few left the potential's cell as it was.", "The energies of the metals with a U, and of O₂, F₂ and Cl₂, each have a shift that is fitted to measured formation enthalpies.", "A label such as I1 counts that element's sites, in the structure's order.", "The formation energy is relative to bcc K, fcc Ag, Fe's fitted energy and solid I₂.", "Our list of phases has no other structure of this formula, so none was compared.", "Its gap is called direct or indirect in the zone of the magnetic cell, which is twice as large as the crystal's primitive cell and folds its bands.", "In our tests on five chlorides and bromides, the gap in r²SCAN with a U was up to 1.5 eV too narrow.", "r²SCAN+U+rVV10 can choose the wrong magnetic order, or give one to a crystal that really has none."], "caution": "Some of these results are doubtful; see the notes after them.", "values": {"formation_energy_eV_per_atom": -0.486, "energy_above_hull_meV_per_atom": 63, "band_gap_eV": 1.16, "gap_is_direct": true, "least_direct_gap_eV": 1.16, "density_g_per_cm3": 4.6, "volume_Å3_per_atom": 38.32, "magnetic_order": "antiferromagnetic", "kind_of_order_is_decided_in_this_method": true, "net_moment_μB_per_formula_unit": 0.0, "formation_energy_with_spin_orbit_eV_per_atom": -0.476, "band_gap_with_spin_orbit_eV": 1.08, "dimensions_of_bonding": 3, "is_polar": false, "nearest_neighbours_Å": {"Fe–I": 2.55, "Ag–I": 2.99, "K–I": 4.09}, "neighbours": {"K": "12 I (6 at 4.09 and 6 at 4.16 Å) [KI₁₂ cuboctahedron]", "Ag": "6 I at 2.99 Å [AgI₆ octahedron]", "Fe": "4 I (1 at 2.55 and 3 at 2.56 Å) [FeI₄ tetrahedron]", "I1": "1 Fe at 2.55 Å and 3 K at 4.16 Å", "I2": "1 Fe at 2.56 Å, 1 Ag at 2.99 Å (Fe–I–Ag 123°) and 1 K at 4.09 Å"}, "lowest_mixture_of_other_formulas": [{"formula": "FeI2", "space_group": "C2/m", "share_of_atoms": 0.5, "formation_energy_eV_per_atom": -0.431, "structure_is_from": "the Materials Project"}, {"formula": "KI3", "space_group": "Pnma", "share_of_atoms": 0.333, "formation_energy_eV_per_atom": -0.867, "structure_is_by_analogy": true}, {"formula": "AgI", "space_group": "P6_3mc", "share_of_atoms": 0.167, "formation_energy_eV_per_atom": -0.269, "structure_is_from": "the Materials Project"}], "energy_above_that_mixture_meV_per_atom": 63}, "structure": {"cell": {"a": 7.206, "c": 10.226}, "sites": [["K", "1a", 0, 0, 0], ["Ag", "1b", 0, 0, 0.5], ["Fe", "2d", "1/3", "2/3", 0.251], ["I", "2d", "1/3", "2/3", 0.0015], ["I", "6g", -0.0076, 0.3279, 0.3247]], "relaxed_in": "r²SCAN+U+rVV10 (U = 2.5 eV on Fe)", "before_relaxation": {"source": "a calculated one from the Alexandria database", "space_group": "P-3", "cell": {"a": 7.388, "c": 10.468}, "sites": [["K", "1a", 0, 0, 0], ["Ag", "1b", 0, 0, 0.5], ["Fe", "2d", "1/3", "2/3", 0.2497], ["I", "2d", "1/3", "2/3", 0.0062], ["I", "6g", 0.0071, 0.3314, 0.3244]]}}, "notes_on_the_results": {"notes": ["Through its 6 I, Ag shares corners with 6 Fe. Through its 4 I, Fe shares corners with 3 Ag. That count leaves out K.", "In its magnetic order, a distortion strains the crystal by up to 0.2% and shifts atoms by up to 0.02 Å, which is averaged out in the structure that is given.", "Occupations of the d shells' natural orbitals, out of 1 for each spin, with U = 2.5 eV on Fe: Fe, majority 1.00 × 5 and minority 0.35, 0.31, 0.30, 0.11 × 2."]}, "run_times": {"relaxation_and_ground_state": ["The learned potential PET-OMat, first guess at the structure, which DFT may not use (12 atoms): 9 s on 4 vCPUs (AMD EPYC).", "r²SCAN+U+rVV10 single point, 2 runs (12 atoms, 24 k-points, spin-polarised): 25 to 27 s each on 4 vCPUs (Intel Xeon).", "r²SCAN+U+rVV10 single point, 10 runs (spin-polarised): from 9 s (12 atoms, 48 k-points, light settings) to 59 s (24 atoms, 32 k-points, light settings) on 16 vCPUs (Intel Xeon), summing to 5.0 min.", "r²SCAN+U+rVV10 relaxation, 5 runs (spin-polarised): from 16 s (12 atoms, 48 k-points, 3 steps) to 3.1 min (24 atoms, 72 k-points, 4 steps) on 16 vCPUs (Intel Xeon), summing to 4.7 min.", "r²SCAN+U+rVV10 single point (12 atoms, 48 k-points, light settings): 46 s on 4 vCPUs (Intel Xeon).", "r²SCAN+U+rVV10 single point with band energies, 5 runs (24 atoms, spin-polarised): from 38 s (8 k-points, bands at 10 k-points) to 4.2 min (72 k-points, bands at 67 k-points) on 16 vCPUs, summing to 12 min.", "r²SCAN+U+rVV10+SOC single point with band energies (24 atoms, 8 k-points, bands at 10 k-points): 3.1 min on 16 vCPUs (Intel Xeon).", "Together these used 6.7 vCPU-hours."]}}